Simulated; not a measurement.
{"formula": "NaYb2F7", "space_group": "Cmm2", "property": "Bader charges", "method": {"name": "r²SCAN, with Bader's analysis of the density", "program": "our DFT code", "known_error": "In our tests on over 100 crystals, our DFT code's and VASP's mean charges of an element differed by 0.01 e in the median, and by about 0.3 e at most, in perchlorates, where our DFT code's match a calculation with all the electrons."}, "notes": ["A Bader charge is not an oxidation state: in a salt it's usually smaller, and in an alloy it also counts how the atoms share the space.", "Our own script averages the atoms' charges, and gives any maximum of the density on a bond between two like atoms of a non-metal or metalloid to those atoms.", "The values leave out spin–orbit coupling.", "The remaining notes are on the crystal's structure and ground state.", "r²SCAN binds trivalent Yb too weakly, by about 0.6 eV for each Yb atom beyond its usual error, and divalent YbCl₂ by 0.4, in our tests against measurement. It also puts Yb's filled 4f levels too high, which narrows the gap of a compound of divalent Yb or closes it.", "Beside the open 4f shell of trivalent Ce, Eu or Yb, the gap in r²SCAN usually opens at the 4f levels, and was 4 to 8 times too narrow in our tests on five oxides.", "With spin–orbit coupling a gap in r²SCAN is usually too narrow, so it needn't be nearer the real one than the gap without.", "r²SCAN can choose the wrong magnetic order, or give one to a crystal that really has none."], "caution": "The crystal's structure or ground state is in some doubt; see the notes after the results.", "structure": {"cell": {"a": 6.909, "b": 11.42, "c": 4.286}, "sites": [["Na", "2a", 0, 0, 0], ["Yb", "4e", 0, 0.3099, 0.1109], ["F", "2b", 0, 0.5, 0.1041], ["F", "4e", 0, 0.3031, 0.6103], ["F", "8f", 0.1879, 0.1487, 0.1054]], "relaxed_in": "r²SCAN", "starting_structure": "a guess, made by putting other elements into another crystal's structure, and relaxing or resizing it with learned potentials"}, "values": {"mean_charges_e": {"Na": 0.92, "Yb": 2.36, "F": -0.81}, "mean_basin_volumes_Å3": {"Na": 8.9, "Yb": 11.8, "F": 16.6}}, "ground_state": {"method": "r²SCAN", "program": "our DFT code", "energy_above_hull_meV_per_atom": 57, "magnetic_order": "antiferromagnetic", "kind_of_order_is_decided_in_this_method": false}, "notes_on_the_results": {"notes": ["The basins leave out 12% of the cell, where the density is under 0.001 electrons per bohr³.", "The remaining notes are on the crystal's structure and ground state.", "The magnetic order is undecided, since the states that were compared may fill their orbitals differently."]}, "run_times": {"this_property": ["Our DFT code, r²SCAN single point with Bader charges (20 atoms, 162 k-points, spin-polarised): 2.1 min on 16 vCPUs (AMD EPYC)."]}}